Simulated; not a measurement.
{"material": "amorphous AlN on InGaAs₂", "family": "amorphous insulators on silicon, germanium and other cubic channels", "design": {"channel": "InGaAs2", "host": "Al", "guest": null, "share": 0.4, "nitrogen": 1}, "what": "one periodic stack of amorphous AlN and InGaAs₂(001), with two interfaces", "formula": "Al101Ga24In24As40N109", "method": "A stack is periodic, with two abrupt interfaces on InGaAs₂(001), and has no native oxide, interlayer, hydrogen or fixed charge. Both of the channel's faces end in Ga and In. The insulator has just enough extra anions to take the electrons of the faces' cut bonds. The channel is an unstrained, ordered cell of eight atoms, and not a random alloy. The insulator was melted and quenched between the faces by the learned potential PET-MAD, with every mass set to 25 u, under restraints that keep the channel whole, its back bonds free of anions, the anions apart and the film unpolarised. Then r²SCAN relaxed it for up to about eight steps at one k-point, with the channel's inner planes held, and lined up the two sides by the potentials at their atoms. The insulator's edges are medians over 6 cells of the glass alone, which PET-MAD quenched and r²SCAN relaxed. They are from PBE0 with 1/ε∞ of exact exchange, in one snapshot of PET-MAD's zero-point and 300 K vibrations. The channel's edges are HSE06's at r²SCAN's lattice, with the valence edge raised as spin–orbit coupling raises r²SCAN's. The code is our DFT code, but for the channel's lattice and spin–orbit shift and the glass's ε∞, which are VASP's.", "check_against_measurements": {"summary": "This method failed its check, against internal photoemission from one group on 12 channels and photoemission from seven groups on silicon. Between channels, a change in the insulator's conduction edge over the channel's valence edge was 0.68 eV off (root mean square), where 0.5 was allowed and predicting no change gives 0.70. A change of insulator was 0.69 eV off for electrons, against 0.64, and 0.87 for holes, against 0.92. Without silica, both were about twice as far off as predicting no change. Against internal photoemission, the conduction edges of insulators other than silica lay 0.5 eV too low on silicon, on average, and 0.5 eV too high on germanium. Barriers for holes were 0.7 eV too high on average, and Al₂O₃'s and HfO₂'s on silicon 0.9 to 2.3 eV too high. Nine of the alloy channels weren't compared, SiGe among them. The channel's gap, which the barrier for electrons subtracts, is unchecked, as are the density, the permittivity and the bonds.", "properties": {}}, "caveats": ["The potential feels no long-range field, and it sets where the ions near the interface end up, and so the interface's dipole. Melting eight pairs again in r²SCAN moved their mean barriers by up to 0.7 eV, and the standard errors leave that out.", "A stack has a gap if r²SCAN gives it over 0.3 eV at its one k-point. The others are averaged in, and the mean is unsound if they are the majority.", "By our own rule, a cell is partly crystallised if its cations' strongest Bragg peak is over half a perfect crystal's. Glassy ones have 0.15 to 0.4 of it, and some lie between.", "The hybrid's gaps of these glasses can miss those of real films by about 2 eV either way. Silica's is 9.9 eV against a measured 8.9 (Afanas'ev and Stesmans, 2000)."], "this_stack": {"electron_barrier_ev": 1.468, "hole_barrier_ev": 1.65, "r2scan_gap_at_one_k_point_ev": 1.375}, "mean_of_all_stacks": {"electron_barrier_ev": 1.973, "hole_barrier_ev": 1.145, "percent_with_a_gap": 90.0}, "partly_crystallised": false, "strongest_bragg_peak_of_the_cations": 0.161, "mean_atom_of_the_channel_faces": {"bonds_to_insulator_anions": 1.875, "bonds_to_insulator_cations": 0.75, "bonds_along_the_face": 0.0, "share_with_under_four_bonds": 0.125}, "largest_force_left_ev_angstrom": 0.084, "quench_ps": 13.8, "structure_from_learned_potential": {"lattice_angstrom": [[11.782, 0.0, 0.0], [0.0, 11.782, 0.0], [0.0, 0.0, 34.62]], "sites_fractional": [["Ga", 0.9736, 0.0206, 0.4218], ["In", 0.3165, 0.2529, 0.4424], ["Ga", 0.0511, 0.5218, 0.4327], ["In", 0.2142, 0.7762, 0.427], ["Ga", 0.5341, 0.9873, 0.4231], ["In", 0.7194, 0.2463, 0.4285], ["Ga", 0.5152, 0.553, 0.4136], ["In", 0.8036, 0.7729, 0.4184], ["As", 0.1439, 0.3705, 0.3915], ["As", 0.3972, 0.1221, 0.3859], ["As", 0.1028, 0.8981, 0.3795], ["As", 0.3666, 0.6542, 0.3822], ["As", 0.6122, 0.3909, 0.3837], ["As", 0.8771, 0.1583, 0.3816], ["As", 0.633, 0.8637, 0.3785], ["As", 0.911, 0.6173, 0.3831], ["Ga", 0.0121, 0.2679, 0.3425], ["In", 0.2563, 0.0097, 0.3407], ["Ga", 0.0042, 0.7539, 0.3392], ["In", 0.2488, 0.5003, 0.3419], ["Ga", 0.4992, 0.2509, 0.3408], ["In", 0.7587, 0.01, 0.3404], ["Ga", 0.5019, 0.7553, 0.3386], ["In", 0.7598, 0.507, 0.3408], ["As", 0.1151, 0.125, 0.2978], ["As", 0.385, 0.375, 0.2978], ["As", 0.1151, 0.625, 0.2978], ["As", 0.385, 0.875, 0.2978], ["As", 0.6151, 0.125, 0.2978], ["As", 0.885, 0.375, 0.2978], ["As", 0.6151, 0.625, 0.2978], ["As", 0.885, 0.875, 0.2978], ["Ga", 0.0, 0.0, 0.2552], ["In", 0.25, 0.25, 0.2552], ["Ga", 0.0, 0.5, 0.2552], ["In", 0.25, 0.75, 0.2552], ["Ga", 0.5, 0.0, 0.2552], ["In", 0.75, 0.25, 0.2552], ["Ga", 0.5, 0.5, 0.2552], ["In", 0.75, 0.75, 0.2552], ["As", 0.1151, 0.375, 0.2127], ["As", 0.385, 0.125, 0.2127], ["As", 0.1151, 0.875, 0.2127], ["As", 0.385, 0.625, 0.2127], ["As", 0.6151, 0.375, 0.2127], ["As", 0.885, 0.125, 0.2127], ["As", 0.6151, 0.875, 0.2127], ["As", 0.885, 0.625, 0.2127], ["Ga", 0.0, 0.25, 0.1702], ["In", 0.25, 0.0, 0.1702], ["Ga", 0.0, 0.75, 0.1702], ["In", 0.25, 0.5, 0.1702], ["Ga", 0.5, 0.25, 0.1702], ["In", 0.75, 0.0, 0.1702], ["Ga", 0.5, 0.75, 0.1702], ["In", 0.75, 0.5, 0.1702], ["As", 0.1151, 0.125, 0.1276], ["As", 0.385, 0.375, 0.1276], ["As", 0.1151, 0.625, 0.1276], ["As", 0.385, 0.875, 0.1276], ["As", 0.6151, 0.125, 0.1276], ["As", 0.885, 0.375, 0.1276], ["As", 0.6151, 0.625, 0.1276], ["As", 0.885, 0.875, 0.1276], ["Ga", 0.9884, 0.0156, 0.0853], ["In", 0.2429, 0.2608, 0.0835], ["Ga", 0.9992, 0.5007, 0.0869], ["In", 0.2488, 0.753, 0.0857], ["Ga", 0.4939, 0.0075, 0.0836], ["In", 0.7377, 0.258, 0.082], ["Ga", 0.4984, 0.4958, 0.0829], ["In", 0.7444, 0.755, 0.0865], ["As", 0.0951, 0.3751, 0.04], ["As", 0.3772, 0.1383, 0.0369], ["As", 0.1266, 0.9031, 0.0468], ["As", 0.3578, 0.6081, 0.0426], ["As", 0.623, 0.3938, 0.0318], ["As", 0.8602, 0.1209, 0.0412], ["As", 0.6092, 0.8742, 0.0406], ["As", 0.8988, 0.6448, 0.0486], ["Ga", 0.9639, 0.2485, 0.9929], ["In", 0.2077, 0.0459, 0.9952], ["Ga", 0.0093, 0.7912, 0.0059], ["In", 0.1686, 0.542, 0.9967], ["Ga", 0.4734, 0.2817, 0.9947], ["In", 0.7585, 0.9636, 0.9925], ["Ga", 0.5209, 0.7012, 0.0163], ["In", 0.8312, 0.5093, 0.996], ["N", 0.1885, 0.5087, 0.9342], ["Al", 0.1665, 0.7513, 0.506], ["N", 0.5595, 0.5364, 0.8223], ["Al", 0.3262, 0.3762, 0.5197], ["N", 0.5938, 0.7147, 0.5285], ["N", 0.0393, 0.7995, 0.6523], ["N", 0.421, 0.3053, 0.9426], ["Al", 0.5637, 0.4133, 0.6555], ["N", 0.7271, 0.3788, 0.6525], ["Al", 0.8377, 0.4547, 0.7799], ["Al", 0.4524, 0.6886, 0.9388], ["Al", 0.9804, 0.8758, 0.7919], ["Al", 0.729, 0.7541, 0.8162], ["Al", 0.9722, 0.0336, 0.7234], ["Al", 0.9374, 0.0127, 0.9456], ["Al", 0.5881, 0.1852, 0.6909], ["N", 0.3658, 0.109, 0.4884], ["N", 0.7901, 0.3766, 0.8252], ["Al", 0.803, 0.1438, 0.7561], ["N", 0.4819, 0.7269, 0.5997], ["N", 0.8149, 0.0042, 0.7267], ["N", 0.0445, 0.2385, 0.8363], ["Al", 0.203, 0.3912, 0.686], ["Al", 0.9645, 0.1063, 0.8586], ["N", 0.3133, 0.512, 0.69], ["N", 0.7928, 0.6384, 0.843], ["Al", 0.897, 0.7429, 0.6274], ["N", 0.0249, 0.8535, 0.5085], ["Al", 0.7084, 0.4636, 0.5647], ["Al", 0.8298, 0.7433, 0.7018], ["Al", 0.0561, 0.6263, 0.7801], ["Al", 0.8785, 0.8778, 0.4882], ["Al", 0.9519, 0.3813, 0.8389], ["N", 0.3071, 0.8643, 0.6288], ["Al", 0.9353, 0.2821, 0.5725], ["Al", 0.0301, 0.3036, 0.7413], ["N", 0.9295, 0.3802, 0.959], ["N", 0.7892, 0.0669, 0.9453], ["Al", 0.4391, 0.5412, 0.7195], ["N", 0.1834, 0.4461, 0.5502], ["N", 0.6245, 0.3298, 0.5755], ["N", 0.9633, 0.0863, 0.6715], ["Al", 0.6967, 0.2419, 0.6198], ["N", 0.3108, 0.9848, 0.7086], ["N", 0.4616, 0.0625, 0.8117], ["N", 0.9119, 0.4023, 0.7328], ["Al", 0.4488, 0.8181, 0.6408], ["Al", 0.0733, 0.5575, 0.6375], ["N", 0.4613, 0.3305, 0.4809], ["N", 0.5621, 0.5605, 0.6818], ["N", 0.8686, 0.432, 0.5602], ["Al", 0.1886, 0.6001, 0.5643], ["N", 0.4623, 0.4785, 0.6175], ["Al", 0.4691, 0.9094, 0.7949], ["N", 0.2379, 0.8766, 0.4805], ["N", 0.7334, 0.2202, 0.715], ["Al", 0.1968, 0.3252, 0.5863], ["N", 0.6724, 0.9215, 0.5861], ["N", 0.6985, 0.4671, 0.7483], ["N", 0.1788, 0.2906, 0.9096], ["Al", 0.4681, 0.9914, 0.7139], ["N", 0.9563, 0.962, 0.5851], ["N", 0.5605, 0.635, 0.971], ["N", 0.5931, 0.1949, 0.8839], ["Al", 0.343, 0.834, 0.5761], ["Al", 0.8034, 0.1024, 0.6834], ["Al", 0.9204, 0.5885, 0.569], ["N", 0.4025, 0.9614, 0.5507], ["N", 0.0688, 0.679, 0.9721], ["N", 0.4257, 0.4452, 0.7618], ["Al", 0.1243, 0.1894, 0.5], ["N", 0.5573, 0.9228, 0.7505], ["Al", 0.0749, 0.1228, 0.7951], ["Al", 0.8455, 0.3973, 0.5049], ["Al", 0.0619, 0.8839, 0.8694], ["N", 0.4356, 0.9215, 0.8818], ["Al", 0.6863, 0.7515, 0.574], ["Al", 0.1913, 0.2665, 0.8546], ["Al", 0.5743, 0.4292, 0.7787], ["Al", 0.5577, 0.7897, 0.7224], ["Al", 0.9739, 0.8208, 0.557], ["N", 0.0181, 0.9969, 0.8232], ["N", 0.262, 0.0632, 0.9359], ["N", 0.9704, 0.1647, 0.7558], ["N", 0.0641, 0.7517, 0.8126], ["N", 0.807, 0.838, 0.6569], ["N", 0.0492, 0.6606, 0.5446], ["Al", 0.5563, 0.9892, 0.5574], ["Al", 0.307, 0.4155, 0.9181], ["N", 0.2061, 0.5837, 0.7635], ["Al", 0.3197, 0.5122, 0.6368], ["N", 0.2969, 0.1417, 0.8655], ["N", 0.4915, 0.8893, 0.4649], ["N", 0.2079, 0.317, 0.4871], ["Al", 0.4296, 0.3792, 0.8259], ["Al", 0.342, 0.7874, 0.8811], ["N", 0.9967, 0.2648, 0.5217], ["Al", 0.0849, 0.4004, 0.5096], ["Al", 0.2706, 0.4187, 0.7692], ["Al", 0.5213, 0.0553, 0.8629], ["N", 0.8546, 0.9295, 0.4397], ["Al", 0.4502, 0.6442, 0.5512], ["N", 0.8259, 0.0119, 0.5152], ["Al", 0.3263, 0.1146, 0.5414], ["N", 0.5061, 0.2706, 0.6556], ["Al", 0.996, 0.9515, 0.6388], ["N", 0.1372, 0.0186, 0.6272], ["Al", 0.0664, 0.7929, 0.709], ["Al", 0.758, 0.0097, 0.8297], ["N", 0.6795, 0.0966, 0.6509], ["Al", 0.224, 0.7768, 0.8213], ["N", 0.5431, 0.8828, 0.6742], ["Al", 0.7008, 0.2394, 0.8338], ["Al", 0.3244, 0.1958, 0.9174], ["Al", 0.4634, 0.5821, 0.8647], ["N", 0.2462, 0.373, 0.6341], ["Al", 0.5059, 0.1773, 0.4863], ["N", 0.2866, 0.3209, 0.8148], ["Al", 0.119, 0.9722, 0.4959], ["N", 0.0819, 0.5003, 0.6847], ["Al", 0.4841, 0.669, 0.8002], ["N", 0.7006, 0.1179, 0.794], ["N", 0.8117, 0.5887, 0.686], ["Al", 0.9472, 0.5407, 0.7088], ["N", 0.0191, 0.7281, 0.8937], ["Al", 0.4733, 0.3788, 0.576], ["Al", 0.5294, 0.7525, 0.481], ["N", 0.2158, 0.8715, 0.8657], ["N", 0.4558, 0.6844, 0.7448], ["N", 0.1856, 0.3219, 0.7332], ["N", 0.5616, 0.6071, 0.4616], ["Al", 0.9316, 0.7197, 0.9396], ["N", 0.5497, 0.6876, 0.896], ["N", 0.9113, 0.8626, 0.9681], ["Al", 0.3281, 0.1485, 0.8125], ["N", 0.5566, 0.2956, 0.807], ["N", 0.61, 0.1112, 0.4486], ["N", 0.6995, 0.4783, 0.5096], ["Al", 0.5673, 0.8358, 0.871], ["Al", 0.911, 0.1479, 0.4982], ["N", 0.8051, 0.1823, 0.5802], ["N", 0.4417, 0.4903, 0.5361], ["Al", 0.5514, 0.6052, 0.6264], ["N", 0.6881, 0.5875, 0.6003], ["Al", 0.8386, 0.4591, 0.9179], ["N", 0.1137, 0.6577, 0.4615], ["N", 0.9734, 0.5127, 0.8052], ["N", 0.2946, 0.7116, 0.544], ["N", 0.0445, 0.1236, 0.9711], ["Al", 0.7907, 0.5237, 0.6384], ["Al", 0.3554, 0.2602, 0.6437], ["N", 0.2533, 0.1688, 0.6697], ["N", 0.0389, 0.0884, 0.4688], ["Al", 0.5504, 0.1546, 0.7793], ["N", 0.8294, 0.7159, 0.4833], ["N", 0.3591, 0.682, 0.8389], ["Al", 0.977, 0.6452, 0.4914], ["N", 0.3092, 0.7166, 0.9268], ["N", 0.4214, 0.4333, 0.8795], ["N", 0.6759, 0.4535, 0.9022], ["Al", 0.6959, 0.2275, 0.543], ["Al", 0.548, 0.3413, 0.9023], ["Al", 0.2229, 0.9553, 0.7529], ["Al", 0.1194, 0.1293, 0.9247], ["N", 0.1705, 0.0757, 0.5357], ["N", 0.3064, 0.8492, 0.7814], ["N", 0.2147, 0.7402, 0.7013], ["N", 0.7046, 0.7456, 0.734], ["N", 0.2251, 0.1035, 0.7737], ["Al", 0.7011, 0.0679, 0.489], ["Al", 0.6581, 0.6044, 0.9286], ["N", 0.0641, 0.9192, 0.7419], ["Al", 0.7184, 0.0934, 0.9], ["Al", 0.303, 0.7258, 0.7479], ["N", 0.8142, 0.6066, 0.9414], ["Al", 0.2984, 0.1536, 0.7239], ["N", 0.8479, 0.7394, 0.5728], ["Al", 0.701, 0.6295, 0.4958], ["Al", 0.1576, 0.6702, 0.9267], ["N", 0.346, 0.2635, 0.5668], ["N", 0.7794, 0.2437, 0.4916], ["N", 0.571, 0.7933, 0.8177], ["Al", 0.6788, 0.9317, 0.6435], ["N", 0.0675, 0.2305, 0.5994], ["Al", 0.0651, 0.411, 0.923], ["N", 0.9645, 0.4649, 0.8846], ["N", 0.8109, 0.8797, 0.7994], ["Al", 0.3726, 0.9512, 0.4915], ["Al", 0.0968, 0.1577, 0.6481], ["Al", 0.1977, 0.7605, 0.6472], ["Al", 0.705, 0.5065, 0.8483], ["N", 0.9694, 0.4826, 0.4823], ["N", 0.2059, 0.6189, 0.6186], ["Al", 0.5421, 0.4629, 0.4947], ["Al", 0.9519, 0.6211, 0.854], ["N", 0.6579, 0.9666, 0.8692], ["Al", 0.1897, 0.5876, 0.7105], ["N", 0.9334, 0.5819, 0.6212], ["Al", 0.7702, 0.3689, 0.7084], ["N", 0.8147, 0.1356, 0.8596], ["N", 0.5969, 0.1125, 0.528], ["Al", 0.2935, 0.9935, 0.8867], ["Al", 0.8126, 0.0181, 0.5703], ["N", 0.0247, 0.0227, 0.9003], ["N", 0.9732, 0.6848, 0.7317], ["Al", 0.6827, 0.5914, 0.7165], ["Al", 0.7212, 0.9064, 0.7541], ["Al", 0.0844, 0.0684, 0.5804], ["Al", 0.2619, 0.0021, 0.6577], ["N", 0.4773, 0.1463, 0.728]]}, "structure_after_r2scan": {"lattice_angstrom": [[11.782, 0.0, 0.0], [0.0, 11.782, 0.0], [0.0, 0.0, 34.62]], "sites_fractional": [["Ga", 0.9744, 0.0028, 0.4217], ["In", 0.3231, 0.2294, 0.445], ["Ga", 0.0579, 0.5024, 0.4338], ["In", 0.2177, 0.7574, 0.4266], ["Ga", 0.5384, 0.9816, 0.4213], ["In", 0.7247, 0.2273, 0.4329], ["Ga", 0.52, 0.5412, 0.4141], ["In", 0.8067, 0.7505, 0.4183], ["As", 0.146, 0.356, 0.3911], ["As", 0.3982, 0.1122, 0.3855], ["As", 0.1049, 0.8848, 0.3803], ["As", 0.3711, 0.644, 0.3824], ["As", 0.6162, 0.3763, 0.3863], ["As", 0.8786, 0.1473, 0.3829], ["As", 0.6337, 0.8493, 0.3794], ["As", 0.9171, 0.6008, 0.3818], ["Ga", 0.0091, 0.2628, 0.3428], ["In", 0.2519, 0.0033, 0.3409], ["Ga", 0.0011, 0.7485, 0.3392], ["In", 0.2451, 0.4944, 0.3422], ["Ga", 0.4996, 0.2489, 0.3411], ["In", 0.7548, 0.0043, 0.3414], ["Ga", 0.4991, 0.7516, 0.3382], ["In", 0.7549, 0.5002, 0.3414], ["As", 0.1151, 0.125, 0.2978], ["As", 0.385, 0.375, 0.2978], ["As", 0.1151, 0.625, 0.2978], ["As", 0.385, 0.875, 0.2978], ["As", 0.6151, 0.125, 0.2978], ["As", 0.885, 0.375, 0.2978], ["As", 0.6151, 0.625, 0.2978], ["As", 0.885, 0.875, 0.2978], ["Ga", 0.0, 0.0, 0.2552], ["In", 0.25, 0.25, 0.2552], ["Ga", 0.0, 0.5, 0.2552], ["In", 0.25, 0.75, 0.2552], ["Ga", 0.5, 0.0, 0.2552], ["In", 0.75, 0.25, 0.2552], ["Ga", 0.5, 0.5, 0.2552], ["In", 0.75, 0.75, 0.2552], ["As", 0.1151, 0.375, 0.2127], ["As", 0.385, 0.125, 0.2127], ["As", 0.1151, 0.875, 0.2127], ["As", 0.385, 0.625, 0.2127], ["As", 0.6151, 0.375, 0.2127], ["As", 0.885, 0.125, 0.2127], ["As", 0.6151, 0.875, 0.2127], ["As", 0.885, 0.625, 0.2127], ["Ga", 0.0, 0.25, 0.1702], ["In", 0.25, 0.0, 0.1702], ["Ga", 0.0, 0.75, 0.1702], ["In", 0.25, 0.5, 0.1702], ["Ga", 0.5, 0.25, 0.1702], ["In", 0.75, 0.0, 0.1702], ["Ga", 0.5, 0.75, 0.1702], ["In", 0.75, 0.5, 0.1702], ["As", 0.1151, 0.125, 0.1276], ["As", 0.385, 0.375, 0.1276], ["As", 0.1151, 0.625, 0.1276], ["As", 0.385, 0.875, 0.1276], ["As", 0.6151, 0.125, 0.1276], ["As", 0.885, 0.375, 0.1276], ["As", 0.6151, 0.625, 0.1276], ["As", 0.885, 0.875, 0.1276], ["Ga", 0.9922, 0.0102, 0.0848], ["In", 0.2468, 0.2559, 0.0834], ["Ga", 0.0034, 0.4954, 0.0866], ["In", 0.2537, 0.7473, 0.0856], ["Ga", 0.4966, 0.0036, 0.0839], ["In", 0.742, 0.2524, 0.0818], ["Ga", 0.4999, 0.4935, 0.0826], ["In", 0.7484, 0.7504, 0.0861], ["As", 0.0939, 0.362, 0.0407], ["As", 0.3792, 0.1285, 0.0375], ["As", 0.1259, 0.8908, 0.0468], ["As", 0.3582, 0.6003, 0.0416], ["As", 0.626, 0.3862, 0.0317], ["As", 0.8604, 0.1093, 0.041], ["As", 0.6091, 0.8663, 0.0405], ["As", 0.8981, 0.6331, 0.0479], ["Ga", 0.963, 0.2292, 0.9918], ["In", 0.2108, 0.0309, 0.9961], ["Ga", 0.0117, 0.7725, 0.0063], ["In", 0.1707, 0.524, 0.9964], ["Ga", 0.4735, 0.2707, 0.9953], ["In", 0.7614, 0.9448, 0.9922], ["Ga", 0.5251, 0.6912, 0.0161], ["In", 0.83, 0.4911, 0.9962], ["N", 0.1901, 0.4866, 0.9342], ["Al", 0.1775, 0.7283, 0.5062], ["N", 0.5621, 0.5104, 0.8223], ["Al", 0.328, 0.3543, 0.5209], ["N", 0.601, 0.6914, 0.5308], ["N", 0.0436, 0.7753, 0.6522], ["N", 0.4227, 0.2851, 0.943], ["Al", 0.5668, 0.3835, 0.6558], ["N", 0.7304, 0.35, 0.6521], ["Al", 0.8401, 0.424, 0.7796], ["Al", 0.4548, 0.6658, 0.9394], ["Al", 0.982, 0.8465, 0.7929], ["Al", 0.7303, 0.7279, 0.8167], ["Al", 0.9743, 0.0035, 0.7236], ["Al", 0.9427, 0.9929, 0.9463], ["Al", 0.5915, 0.1561, 0.6907], ["N", 0.3727, 0.0875, 0.4895], ["N", 0.7924, 0.3502, 0.8257], ["Al", 0.8046, 0.114, 0.7558], ["N", 0.4815, 0.698, 0.6015], ["N", 0.8169, 0.9752, 0.7262], ["N", 0.0462, 0.2109, 0.8364], ["Al", 0.2062, 0.3621, 0.6863], ["Al", 0.9663, 0.081, 0.8592], ["N", 0.3168, 0.4821, 0.6904], ["N", 0.7953, 0.6138, 0.8437], ["Al", 0.9025, 0.7159, 0.6282], ["N", 0.0334, 0.8295, 0.5082], ["Al", 0.7127, 0.4387, 0.565], ["Al", 0.831, 0.7105, 0.7025], ["Al", 0.058, 0.5961, 0.7794], ["Al", 0.886, 0.8569, 0.4875], ["Al", 0.9539, 0.3562, 0.8391], ["N", 0.3099, 0.8378, 0.63], ["Al", 0.938, 0.2561, 0.572], ["Al", 0.0323, 0.2719, 0.7418], ["N", 0.9311, 0.3615, 0.9591], ["N", 0.7952, 0.0476, 0.9452], ["Al", 0.4416, 0.5116, 0.7202], ["N", 0.1865, 0.422, 0.5508], ["N", 0.6301, 0.3031, 0.5742], ["N", 0.9687, 0.0576, 0.6716], ["Al", 0.7013, 0.2145, 0.6186], ["N", 0.3127, 0.9579, 0.7091], ["N", 0.4637, 0.0341, 0.8124], ["N", 0.9146, 0.3707, 0.7328], ["Al", 0.4505, 0.7895, 0.6423], ["Al", 0.0782, 0.5267, 0.6378], ["N", 0.465, 0.3099, 0.4823], ["N", 0.5636, 0.5306, 0.6824], ["N", 0.8733, 0.409, 0.5605], ["Al", 0.1928, 0.5763, 0.565], ["N", 0.4666, 0.4495, 0.6181], ["Al", 0.4716, 0.8817, 0.7952], ["N", 0.2529, 0.854, 0.4807], ["N", 0.7369, 0.1904, 0.7146], ["Al", 0.1991, 0.3002, 0.5866], ["N", 0.6767, 0.8939, 0.5871], ["N", 0.701, 0.436, 0.7487], ["N", 0.1823, 0.2678, 0.9095], ["Al", 0.4706, 0.963, 0.7146], ["N", 0.9607, 0.9374, 0.5842], ["N", 0.5663, 0.6201, 0.9718], ["N", 0.593, 0.1673, 0.8851], ["Al", 0.3474, 0.8089, 0.5774], ["Al", 0.8071, 0.074, 0.683], ["Al", 0.9271, 0.563, 0.5699], ["N", 0.4053, 0.9389, 0.5528], ["N", 0.0713, 0.6602, 0.9723], ["N", 0.4283, 0.4144, 0.7622], ["Al", 0.1235, 0.1654, 0.5004], ["N", 0.56, 0.894, 0.751], ["Al", 0.0763, 0.0922, 0.7957], ["Al", 0.8485, 0.3812, 0.5052], ["Al", 0.0648, 0.8643, 0.8708], ["N", 0.4385, 0.8957, 0.8835], ["Al", 0.6951, 0.7256, 0.5755], ["Al", 0.1929, 0.239, 0.8547], ["Al", 0.5769, 0.401, 0.7795], ["Al", 0.5596, 0.7603, 0.7232], ["Al", 0.9798, 0.795, 0.5568], ["N", 0.0206, 0.9668, 0.8249], ["N", 0.2664, 0.0418, 0.9371], ["N", 0.9721, 0.1336, 0.7564], ["N", 0.0654, 0.7195, 0.8127], ["N", 0.8055, 0.8025, 0.6576], ["N", 0.0548, 0.6379, 0.5453], ["Al", 0.5585, 0.9664, 0.5608], ["Al", 0.3075, 0.3911, 0.9178], ["N", 0.2086, 0.5532, 0.7634], ["Al", 0.3239, 0.4837, 0.6372], ["N", 0.2977, 0.1144, 0.8661], ["N", 0.5317, 0.8873, 0.4737], ["N", 0.2105, 0.2927, 0.488], ["Al", 0.431, 0.3497, 0.8259], ["Al", 0.3449, 0.7619, 0.8813], ["N", 1.0, 0.2394, 0.522], ["Al", 0.0873, 0.3761, 0.5103], ["Al", 0.2731, 0.3886, 0.7693], ["Al", 0.5239, 0.0281, 0.8638], ["N", 0.8598, 0.9055, 0.4387], ["Al", 0.4553, 0.6201, 0.5524], ["N", 0.8176, 0.9838, 0.5137], ["Al", 0.329, 0.0924, 0.542], ["N", 0.5088, 0.2407, 0.6553], ["Al", 0.0048, 0.9265, 0.6379], ["N", 0.1438, 0.9939, 0.6258], ["Al", 0.0682, 0.7641, 0.7093], ["Al", 0.76, 0.9825, 0.8298], ["N", 0.683, 0.0681, 0.6503], ["Al", 0.2247, 0.7498, 0.8221], ["N", 0.5454, 0.8547, 0.6751], ["Al", 0.7041, 0.2127, 0.8334], ["Al", 0.3309, 0.1716, 0.9173], ["Al", 0.4652, 0.5548, 0.8649], ["N", 0.2482, 0.3458, 0.6344], ["Al", 0.512, 0.158, 0.4884], ["N", 0.2887, 0.2912, 0.8148], ["Al", 0.1275, 0.9486, 0.4954], ["N", 0.0851, 0.4713, 0.6853], ["Al", 0.4867, 0.6426, 0.8008], ["N", 0.7028, 0.0903, 0.794], ["N", 0.8135, 0.5567, 0.6868], ["Al", 0.9495, 0.5101, 0.709], ["N", 0.0217, 0.708, 0.894], ["Al", 0.4794, 0.3531, 0.5759], ["Al", 0.543, 0.7374, 0.4839], ["N", 0.2185, 0.8462, 0.8662], ["N", 0.4569, 0.6554, 0.7455], ["N", 0.1881, 0.29, 0.7331], ["N", 0.5642, 0.5929, 0.4629], ["Al", 0.9339, 0.6998, 0.9398], ["N", 0.55, 0.6609, 0.8963], ["N", 0.9133, 0.8437, 0.9687], ["Al", 0.3293, 0.1186, 0.813], ["N", 0.5595, 0.2675, 0.8079], ["N", 0.6149, 0.0945, 0.4505], ["N", 0.7027, 0.46, 0.5104], ["Al", 0.569, 0.8095, 0.8715], ["Al", 0.9051, 0.1245, 0.4975], ["N", 0.8093, 0.1549, 0.5791], ["N", 0.4448, 0.4678, 0.5369], ["Al", 0.555, 0.5769, 0.6271], ["N", 0.6918, 0.5617, 0.601], ["Al", 0.8418, 0.4382, 0.9177], ["N", 0.1225, 0.6365, 0.4621], ["N", 0.9744, 0.484, 0.8043], ["N", 0.299, 0.6881, 0.5446], ["N", 0.0488, 0.1059, 0.9716], ["Al", 0.7939, 0.4957, 0.6388], ["Al", 0.3584, 0.2326, 0.6427], ["N", 0.2573, 0.1411, 0.6693], ["N", 0.0392, 0.0632, 0.4697], ["Al", 0.5526, 0.1269, 0.7799], ["N", 0.8358, 0.6954, 0.4836], ["N", 0.3609, 0.6558, 0.8394], ["Al", 0.9841, 0.6266, 0.492], ["N", 0.312, 0.6933, 0.9274], ["N", 0.4227, 0.4062, 0.879], ["N", 0.6785, 0.4306, 0.9027], ["Al", 0.7024, 0.1997, 0.5407], ["Al", 0.5505, 0.3165, 0.9024], ["Al", 0.2244, 0.9265, 0.7533], ["Al", 0.1243, 0.1095, 0.9251], ["N", 0.1746, 0.052, 0.5353], ["N", 0.3072, 0.8204, 0.7818], ["N", 0.2171, 0.7111, 0.7018], ["N", 0.7059, 0.7146, 0.7348], ["N", 0.2263, 0.0738, 0.7744], ["Al", 0.6729, 0.9994, 0.489], ["Al", 0.6609, 0.5827, 0.9284], ["N", 0.0655, 0.8891, 0.7428], ["Al", 0.7206, 0.068, 0.9001], ["Al", 0.3044, 0.696, 0.7488], ["N", 0.8168, 0.5857, 0.9413], ["Al", 0.2999, 0.1256, 0.7242], ["N", 0.8555, 0.7133, 0.5737], ["Al", 0.708, 0.6095, 0.4969], ["Al", 0.1593, 0.6497, 0.9265], ["N", 0.3493, 0.2399, 0.5676], ["N", 0.7866, 0.2354, 0.4929], ["N", 0.5729, 0.767, 0.8183], ["Al", 0.6825, 0.9016, 0.6443], ["N", 0.0698, 0.2054, 0.5995], ["Al", 0.067, 0.3891, 0.923], ["N", 0.9679, 0.4423, 0.8844], ["N", 0.8128, 0.8526, 0.7995], ["Al", 0.3869, 0.9317, 0.4941], ["Al", 0.1008, 0.1312, 0.6477], ["Al", 0.201, 0.733, 0.6478], ["Al", 0.7075, 0.4815, 0.8482], ["N", 0.9753, 0.4635, 0.4832], ["N", 0.2099, 0.5917, 0.6193], ["Al", 0.5457, 0.4433, 0.4955], ["Al", 0.9557, 0.5995, 0.853], ["N", 0.6613, 0.9391, 0.87], ["Al", 0.1937, 0.5584, 0.7105], ["N", 0.9381, 0.5543, 0.6223], ["Al", 0.7728, 0.339, 0.7083], ["N", 0.8164, 0.1089, 0.8595], ["N", 0.5988, 0.085, 0.5293], ["Al", 0.2964, 0.9676, 0.8882], ["Al", 0.815, 0.9909, 0.5696], ["N", 0.0304, 0.0018, 0.9013], ["N", 0.9747, 0.6552, 0.7313], ["Al", 0.6843, 0.5603, 0.717], ["Al", 0.7239, 0.8774, 0.754], ["Al", 0.0874, 0.0451, 0.5796], ["Al", 0.2651, 0.9757, 0.658], ["N", 0.4807, 0.118, 0.7285]]}, "definitions": "The barrier for holes is the channel's valence edge less the insulator's, and that for electrons is the insulator's conduction edge less the channel's. By our own rule, the glass's valence edge passes over one filled level for every 20 anions, which in oxides usually puts it 0.2 to 0.7 eV under the highest, and with nitrogen can put it further. Its conduction edge passes over up to as many empty levels that are spread over fewer than ten atoms.", "run_times": ["r²SCAN and HSE06 on the channel's crystal in our DFT code (8 atoms): 279 s on 16 vCPUs (AMD EPYC).", "melt, quench and vibrations of the glass with PET-MAD, 6 runs (142 atoms): 3,089 to 3,964 s each on 4 vCPUs (AMD EPYC).", "r²SCAN relaxation of the glass in our DFT code, 6 runs (142 atoms): 77 to 174 s each on 16 vCPUs (AMD EPYC, Intel Xeon).", "levels of the glass in our DFT code, once with HSE06 and twice with dielectric-dependent PBE0, 6 runs (142 atoms): 147 to 551 s each on 16 vCPUs (AMD EPYC, Intel Xeon).", "melt and quench of the insulator on the channel with PET-MAD, 10 runs (298 atoms): 671 to 1,492 s each on 16 vCPUs (AMD EPYC, Intel Xeon).", "r²SCAN relaxation of the stack in our DFT code, 10 runs (298 atoms): 387 to 1,276 s each on 16 vCPUs (Intel Xeon)."]}